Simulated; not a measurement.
{"formula": "BiMgGaS4", "space_group": "Imma", "property": "electric field gradients and quadrupole couplings", "method": {"name": "r²SCAN", "program": "dft", "known_error": "In our tests on 74 crystals, 83 quadrupole couplings of various elements lay typically 10% from the measured ones, and within 25% four times in five, though small ones can be far off."}, "notes": ["The gradients are for atoms at rest. Vzz is the tensor's principal value of largest size. A coupling is the size of eQVzz/h, for the isotope's tabulated quadrupole moment Q (Stone, IAEA, INDC(NDS)-0833, 2021, and for Bi arXiv:2503.19488). A site's number counts its element's sites in the structure's order. The gradients are calculated with harder PAW data than usual, which can change the gradients at elements other than Bi by about a tenth.", "Spin–orbit coupling is left out, which can move the gradients at and beside Bi. In our tests it moved some heavy elements' by next to nothing, and Bi's in Bi₂Se₃ by over half.", "The remaining notes are on the crystal's structure and ground state.", "Without spin–orbit coupling, the gap in r²SCAN of a compound of Pb, Bi or Po can be far wider than the real one, as it is in PbTe and Bi₂Te₃."], "structure": {"cell": {"a": 7.537, "b": 7.679, "c": 10.809}, "sites": [["Bi", "4c", 0.25, 0.25, 0.25], ["Mg", "4a", 0, 0, 0], ["Ga", "4e", 0, 0.25, 0.62], ["S", "8h", 0, 0.0153, 0.7571], ["S", "8i", 0.2393, 0.25, 0.993]], "relaxed_in": "r²SCAN", "starting_structure": "a calculated one from the Alexandria database"}, "values": {"sites": {"Bi": {"Vzz_1e21_V_per_m2": 4.3, "asymmetry": 0.68, "Vzz_axis": "along b", "isotope": "209Bi", "quadrupole_coupling_size_MHz": 43.9, "highest_NQR_line_MHz": 7.03}, "Mg": {"Vzz_1e21_V_per_m2": 0.56, "asymmetry": 0.3, "isotope": "25Mg", "quadrupole_coupling_size_MHz": 2.68, "highest_NQR_line_MHz": 0.789}, "Ga": {"Vzz_1e21_V_per_m2": 2.82, "asymmetry": 0.76, "isotope": "69Ga", "quadrupole_coupling_size_MHz": 11.6, "highest_NQR_line_MHz": 6.37}, "S1": {"Vzz_1e21_V_per_m2": 10.0, "asymmetry": 0.2, "isotope": "33S", "quadrupole_coupling_size_MHz": 16.8, "highest_NQR_line_MHz": 8.45}, "S2": {"Vzz_1e21_V_per_m2": 11.4, "asymmetry": 0.37, "isotope": "33S", "quadrupole_coupling_size_MHz": 19.1, "highest_NQR_line_MHz": 9.79}}}, "ground_state": {"method": "r²SCAN", "program": "dft", "energy_above_hull_meV_per_atom": 87, "magnetic_order": "none"}, "notes_on_the_results": {"notes": ["By Löwdin's projections, Bi's p orbital along the axis of Vzz holds 0.71 electrons, and the two across it 0.73 each on average. These counts move charge from anions to cations, so they compare only between sites with like neighbours, and to about 0.03 electron. In our tests an imbalance of under 0.2 electron followed the gradient poorly."]}, "run_times": {"this_property": ["r²SCAN single point with electric field gradients (14 atoms, 5×5×5 k-mesh, 800 eV cutoff): 43 s on 4 vCPUs (AMD EPYC).", "r²SCAN single point (14 atoms, 5×5×5 k-mesh): 21 s on 4 vCPUs (AMD EPYC).", "Together these used 4.3 vCPU-minutes."]}}